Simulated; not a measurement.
{"formula": "Rb2NpCl4F2", "space_group": "C2/m", "property": "magnetic ground state among collinear orders", "method": {"name": "r²SCAN+U (U = 1 eV on Np)", "program": "dft", "known_error": "Our tests don't give its error for the magnetic order of a compound of Np or Pu, and it can choose the wrong order, or give one to a crystal that really has none."}, "notes": ["The moments are spins alone, and a site's is that within a sphere whose radius is about 0.4 of its atom's shortest bond.", "The values with spin–orbit coupling rest on a further run, with no atom moved and the spins started along c. All the others leave it out. A small change in an actinide's spin doesn't show that the coupling matters little.", "The moments on neptunium are the spins alone, without the orbital moment, which opposes the spin and is usually as large or larger. The real moments on neptunium, and their order, may be quite different, or they may vanish.", "With spin–orbit coupling a gap in r²SCAN+U is usually too narrow, so it needn't be nearer the real one than the gap without."], "caution": "Some of these results are doubtful; see the notes after them.", "values": {"magnetic_order": "ferromagnetic", "kind_of_order_is_decided_in_this_method": false, "net_moment_μB_per_formula_unit": 3.0, "magnetisation_T": 0.14, "site_moments_μB": {"Np": 2.52}, "with_spin_orbit": {"sizes_of_spin_moments_μB": {"Np": 2.39}, "net_spin_moment_μB_per_formula_unit": 2.87}, "without_it_on_the_same_k_points": {"sizes_of_spin_moments_μB": {"Np": 2.52}, "net_spin_moment_μB_per_formula_unit": 3.0}}, "structure": {"cell": {"a": 11.637, "b": 7.573, "c": 5.665, "beta": 100.24}, "sites": [["Rb", "4i", 0.3336, 0, 0.6785], ["Np", "2a", 0, 0, 0], ["Cl", "8j", 0.1038, 0.2552, 0.7942], ["F", "4i", 0.1421, 0, 0.2855]], "relaxed_in": "r²SCAN+U (U = 1 eV on Np)", "starting_structure": "a calculated one from the Alexandria database"}, "ground_state": {"method": "r²SCAN+U", "program": "dft", "energy_above_hull_meV_per_atom": 13}, "notes_on_the_results": {"notes": ["The lowest orders that were compared lie within 1 meV per magnetic atom of each other, so in this method the crystal would order only below about 10 K, if at all, unless other pairs of spins couple more strongly.", "The magnetic order is undecided, since the lowest states are too close to rank with confidence. One of them has opposed spins and no net moment, and the values are for another.", "This is the lowest state found from nine collinear starts. With the full k-points, and relaxed only where that promised a gain, the best other state, in which the share of Np–Np pairs that are opposed is half at 5.66 Å and half at 6.94 Å, lies within 0.1 meV per Np of it. The gap depends on the order: in r²SCAN+U and on the same k-points, another state, with opposed spins and no net moment, has a gap that is 0.12 eV wider.", "The electrons with a U may settle in several states, and this is the lowest that a search found in this cell."]}}